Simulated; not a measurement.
{"formula": "Sr4Mg3Ga", "space_group": "P4/mmm", "property": "orbital make-up of the electronic states", "method": {"name": "r²SCAN, with Löwdin's projections of the states", "program": "our DFT code", "known_error": "In our tests on 61 crystals, our DFT code and VASP agreed within 0.05 eV on a centre and 1 point on a share nine times in ten, but another choice of orbitals often changes a share by 10 to 60% of itself, and typically moves a centre by 0.1 eV, or by 0.3 for an early metal's d and 0.7 for a metal's p."}, "notes": ["Our DFT code projects the states on free atoms' orbitals, made orthogonal by Löwdin's method, and our own script averages over energy, so counts and shares are approximate.", "A shell's centre is the mean energy of the middle 80% of its filled states, over all its element's atoms, and its marks are the means around their 10% and 90% points. Its count includes its share of the bonds, so a formally empty shell has one too.", "Energies are from the Fermi level, and states are counted down to −17 eV. A shell may have gaps between its marks, so its centre is a mean and needn't be a level. Weight in a distant band can pull a mark far out, and the centre too.", "Densities of states are of both spins, and are converged to about 5%, except beside narrow peaks and in dips. Those at the Fermi level are averaged over about 0.1 eV, so beside a steep edge they take in its tail.", "The rest of the states lies in shells that aren't named, such as most elements' outer s, or in no orbital, as between the atoms. Most metals' empty p shells aren't projected on, so their neighbours' counts and shares take in part of that weight.", "The empty d shell of Sr is projected on for the shares, and not for the counts.", "The d shell of Sr is wide enough to take in part of the neighbours' states, so its weight at the Fermi level can be too high."], "values": {"filled_shells": {"Ga 4s": {"electrons_per_atom": 1.7, "centre_eV": -5.62, "lower_mark_eV": -6.4, "upper_mark_eV": -3.3}, "Ga 4p": {"electrons_per_atom": 2.9, "centre_eV": -1.03, "lower_mark_eV": -2.4, "upper_mark_eV": -0.3}}, "states_at_the_fermi_level_per_eV_per_atom": 0.75, "mean_states_per_eV_per_atom_in_ranges_from_the_fermi_level": {"−1.5 to 0 eV": 0.66, "−0.3 to 0 eV": 0.76, "0 to 0.3 eV": 0.75, "0 to 1.5 eV": 0.63}, "shares_at_the_fermi_level_percent": {"Sr 4d": 57, "Ga 4p": 13, "Ga 4s": 1, "the rest": 30}, "states_at_the_fermi_level_per_eV_per_atom_of_its_element": {"Sr 4d": 0.86, "Ga 4s": 0.036, "Ga 4p": 0.75}}, "structure": {"cell": {"a": 4.046, "c": 16.946}, "sites": [["Sr", "2g", 0, 0, 0.1304], ["Sr", "2g", 0, 0, 0.3917], ["Mg", "1c", 0.5, 0.5, 0], ["Mg", "2h", 0.5, 0.5, 0.2595], ["Ga", "1d", 0.5, 0.5, 0.5]], "relaxed_in": "r²SCAN", "starting_structure": "a calculated one from the Alexandria database"}, "ground_state": {"method": "r²SCAN", "program": "our DFT code", "energy_above_hull_meV_per_atom": 56, "magnetic_order": "none"}, "notes_on_the_results": {"notes": ["Within 1.5 eV of the Fermi level the density of states, per eV and atom and averaged over about 0.1 eV, is highest (0.92) at −0.35 eV. Within 1.5 eV of the Fermi level it is lowest (0.39) at the lower end of that range."]}, "run_times": {"this_property": ["Our DFT code, r²SCAN single point with density of states, 2 runs (8 atoms, 243 k-points, 1,024-point k-mesh for the density of states): 11 to 21 s each on 16 vCPUs (AMD EPYC).", "Of these, the runs added for the analysis of the shells (methods run: r²SCAN) used 5.6 vCPU-minutes.", "Of these, the runs added for the analysis of the Fermi level (methods run: r²SCAN) used 2.9 vCPU-minutes.", "A calculation may also rest on runs that weren't added for it."]}}